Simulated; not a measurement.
{"formula": "LiBaSb", "space_group": "P6_3/mmc", "property": "surface energy and band edges", "of": {"face": "(1 0 -1 2)", "termination": "LiSb, with 2 Ba at 0.52 Å beneath it as cut"}, "method": {"name": "r²SCAN+rVV10 on a slab, with HSE06 for the band edges that are marked so", "program": "dft", "known_error": "In our tests on ten faces, ionisation energies were on average 0.4 eV off in HSE06 and 0.8 in r²SCAN, and up to 1.1 and 1.7 too low (MgO), and seven faces' affinities 0.3 and 0.4 eV off on average, and up to 0.9 and 1.2; the surface energy is untested."}, "notes": ["The slab is bare and stoichiometric. A learned potential (PET-OMat) chose its cut and starting positions, from which r²SCAN+rVV10 relaxed it, with its middle held. A reconstruction may have been missed.", "The remaining notes are on the crystal's structure and ground state.", "Without spin–orbit coupling, a narrow gap in r²SCAN+rVV10 of a compound of Sb, Te, Hg or Tl can be too wide as well as too narrow.", "With spin–orbit coupling a gap in r²SCAN+rVV10 is usually too narrow, so it needn't be nearer the real one than the gap without."], "structure": {"cell": {"a": 4.905, "c": 9.107}, "sites": [["Li", "2c", "1/3", "2/3", 0.25], ["Ba", "2a", 0, 0, 0], ["Sb", "2d", "1/3", "2/3", 0.75]], "relaxed_in": "r²SCAN+rVV10", "starting_structure": "a measured one from the Crystallography Open Database", "slab": {"atoms": 42, "thickness_A": 21.7, "surface_cell": {"a": 4.9, "b": 12.45, "gamma": 90.0}}}, "values": {"surface_energy_J_per_m2": 0.68, "ionisation_energy_eV": 3.46, "electron_affinity_eV": 2.42, "ionisation_energy_hse06_eV": 3.53, "electron_affinity_hse06_eV": 2.28, "gap_at_face_eV": 1.04, "tensile_surface_stress_averaged_over_directions_N_per_m": 0.1, "outer_atoms_move_out_from_slab_middle_A": {"Li": 0.01, "Sb": -0.27}}, "ground_state": {"method": "r²SCAN+rVV10", "program": "dft", "energy_above_hull_meV_per_atom": 0, "magnetic_order": "none"}, "notes_on_the_results": {"notes": ["The cut breaks 9.8 Ba–Sb (3.63 Å) and 3.3 Li–Sb (2.83 Å) bonds per nm², besides 9.8 Li–Ba (3.63 Å) contacts, for the two new faces together.", "The values leave out spin–orbit coupling, which takes the crystal's gap from 1.04 to 0.85 eV, and can move both band edges."]}, "run_times": {"this_property": ["The learned potential PET-OMat, first guess at the structure, which DFT may not use (6 atoms): 8 s on 4 vCPUs (Intel Xeon).", "The learned potential PET-OMat, screening and relaxations of candidate slabs, 3 runs (at most 128 atoms): from 29 s (1 face) to 8.2 min (13 faces) on 16 vCPUs (AMD EPYC), summing to 10 min.", "r²SCAN+rVV10 relaxation in a fixed cell (30 atoms, 8 k-points, cell with vacuum, 5 steps): 6.8 min on 4 vCPUs (AMD EPYC 7R43).", "r²SCAN+rVV10 relaxation in a fixed cell, 5 runs (cell with vacuum): from 37 s (24 atoms, 8 k-points, 5 steps) to 47 s (36 atoms, 15 k-points, 6 steps) on 16 vCPUs, summing to 3.5 min.", "r²SCAN+rVV10 single point, 7 runs: from 10 s (6 atoms, 80 k-points) to 46 s (30 atoms, 10 k-points, cell with vacuum) on 4 vCPUs, summing to 3.0 min.", "r²SCAN+rVV10 single point, 5 runs (cell with vacuum): from 10 s (24 atoms, 15 k-points) to 44 s (36 atoms, 24 k-points) on 16 vCPUs, summing to 2.1 min.", "r²SCAN+rVV10 single point with band energies, 3 runs (cell with vacuum): from 32 s (36 atoms, 15 k-points, bands at 18 k-points) to 57 s (36 atoms, 24 k-points, bands at 22 k-points) on 16 vCPUs, summing to 2.4 min.", "r²SCAN+rVV10 single point with band energies, 2 runs (6 atoms, bands at 1 k-point): 4 s (108 k-points) and 4 s (75 k-points) on 4 vCPUs.", "HSE06 single point, 4 runs: from 22 s (6 atoms, 108 k-points) to 82 s (24 atoms, 8 k-points, cell with vacuum) on 16 vCPUs, summing to 3.5 min.", "Together these used 6.4 vCPU-hours.", "These runs were for 3 cuts of its faces together."]}}